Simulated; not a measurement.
{"formula": "BaAg2MgV2O8", "space_group": "P-3", "property": "band gap", "method": {"name": "HSE06, without phonons or spin–orbit coupling, but for the values that name the coupling", "program": "dft", "known_error": "In our tests on 35 oxides of early transition metals to which it gave over 4 eV, HSE06's gap was always wider than the measured one, mostly an edge of absorption, by 1.0 eV on average."}, "notes": ["HSE06's band edges were sought on its k-mesh, at points where the ground state's bands lie at or near their edges, and where its own levels pointed to a narrower gap. So a place that symmetry doesn't fix is usually taken from those bands, and is only rough.", "Coordinates of k are in the reciprocal axes of the conventional cell."], "values": {"band_gap_eV": 4.42, "gap_type": "indirect", "valence_top_at": "near k = (0.47, −0.03, 0.33)", "conduction_bottom_at": "Γ", "least_direct_gap_eV": 4.54, "least_direct_gap_at": "near k = (0.44, −0.01, 0.46)", "band_gap_with_spin_orbit_eV": 4.38}, "structure": {"cell": {"a": 5.509, "c": 7.215}, "sites": [["Ag", "2d", "1/3", "2/3", 0.3174], ["Ba", "1a", 0, 0, 0], ["Mg", "1b", 0, 0, 0.5], ["V", "2d", "1/3", "2/3", 0.7489], ["O", "2d", "1/3", "2/3", 0.9815], ["O", "6g", 0.0897, 0.3332, 0.6757]], "relaxed_in": "r²SCAN", "starting_structure": "a calculated one from the Materials Cloud three-dimensional crystals database, as copied in the data set Massive Atomic Diversity"}, "ground_state": {"method": "r²SCAN", "program": "dft", "energy_above_hull_meV_per_atom": 0, "band_gap_eV": 3.26, "magnetic_order": "none"}, "notes_on_the_results": {"notes": ["The gap with spin–orbit coupling is HSE06's, less the 0.04 eV that the coupling takes from the gap in r²SCAN on this structure."]}, "run_times": {"this_property": ["HSE06 single point with band energies (14 atoms, 24 k-points, bands at 2 k-points): 30 s on 16 vCPUs (Intel Xeon).", "r²SCAN+SOC single point with band energies (14 atoms, 4×4×4 k-mesh, with a search for the band edges): 4.1 min on 16 vCPUs (Intel Xeon).", "Together these used 74 vCPU-minutes.", "Of these, the runs added for a study of the band edges with spin–orbit coupling used 66 vCPU-minutes."]}}